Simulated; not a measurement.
{"formula": "Co2PdGe2", "space_group": "P4/mbm", "property": "relaxed structure and formation energy", "method": {"name": "r²SCAN", "program": "dft", "known_error": "On magnetic metals in our tests, it missed measured formation enthalpies by 0.08 eV per atom and volumes by 2% on average. Its competing phases and elements may have used any of our builds. Put on one zero, their energies agreed within 0.13 meV per atom in nine of ten, but about one magnetic run in fifty ended in another state."}, "notes": ["A learned potential took the relaxation's first steps, and DFT finished it. No distortion of lower symmetry was looked for, except any that an order of spins or orbitals brings, so the crystal may be unstable against one.", "The hull is built from a list of measured and predicted phases of these elements, in the same method. Most of those were relaxed by a learned potential and then loosely by DFT, which in a few left the potential's cell as it was.", "In our tests the cohesive energies of 22 transition metals missed by 0.4 eV per atom on average, and a compound carries its elements' errors in proportion.", "The states at the Fermi level are averaged over about 0.1 eV.", "Our list of phases has no other structure of this formula, so none was compared.", "r²SCAN puts the magnetic metals Cr, Fe and Co too low in energy beside many of their compounds, so one that has been made can seem unstable, most of all where that element is among its competing phases. In our tests, the formation energies of CoSb, Co₂P, Zr₂Co, HfCo₂, FeGe, FeSi and Cr₃Si lay about 0.1 to 0.2 eV per atom above measured ones, but those of Pt's alloys with Cr or Fe (CrPt₃, FePt, FePt₃ and Fe₃Pt) lay about as far below.", "r²SCAN can give a metal moments that are too large, or that the real one lacks, and can choose the wrong order."], "values": {"formation_energy_eV_per_atom": -0.078, "energy_above_hull_meV_per_atom": 141, "cohesive_energy_eV_per_atom": 4.34, "band_gap_eV": 0.0, "states_at_fermi_level_per_eV_per_atom": 0.48, "unenhanced_sommerfeld_coefficient_mJ_per_K2_per_mol_of_atoms": 1.14, "density_g_per_cm3": 9.63, "volume_Å3_per_atom": 12.74, "magnetic_order": "antiferromagnetic", "kind_of_order_is_decided_in_this_method": true, "net_moment_μB_per_formula_unit": 0.0, "dimensions_of_bonding": 3, "is_polar": false, "nearest_neighbours_Å": {"Co–Ge": 2.41, "Pd–Ge": 2.57}, "neighbours": {"Co": "6 Ge (2 at 2.41 and 4 at 2.43 Å), 3 Co (1 at 2.69 and 2 at 2.76 Å) and 4 Pd at 2.97 Å", "Pd": "4 Ge at 2.57 Å, 2 Pd at 2.76 Å and 8 Co at 2.97 Å", "Ge": "6 Co (2 at 2.41 and 4 at 2.43 Å), 2 Pd at 2.57 Å and 2 Ge at 2.76 Å"}, "lowest_mixture_of_other_formulas": [{"formula": "CoGe", "space_group": "Pnma", "share_of_atoms": 0.6, "formation_energy_eV_per_atom": -0.104, "structure_is_by_analogy": true}, {"formula": "Pd2Ge", "space_group": "P-62m", "share_of_atoms": 0.3, "formation_energy_eV_per_atom": -0.522, "structure_is_from": "the Materials Project"}, {"formula": "Co", "share_of_atoms": 0.1}], "energy_above_that_mixture_meV_per_atom": 141}, "structure": {"cell": {"a": 6.799, "c": 2.756}, "sites": [["Co", "4g", 0.1401, 0.6401, 0], ["Pd", "2b", 0, 0, 0.5], ["Ge", "4h", 0.3458, 0.8458, 0.5]], "relaxed_in": "r²SCAN", "before_relaxation": {"source": "a calculated one from the Alexandria database", "space_group": "P4/mbm", "cell": {"a": 6.881, "c": 2.759}, "sites": [["Co", "4g", 0.1392, 0.6392, 0], ["Pd", "2b", 0, 0, 0.5], ["Ge", "4h", 0.3443, 0.8443, 0.5]]}}, "notes_on_the_results": {"notes": ["The formation energy is relative to ferromagnetic fcc Co (lower in r²SCAN than its usual form), fcc Pd (ferromagnetic in r²SCAN, unlike the real metal; the moments lower that metal by about 10 meV per Pd atom) and diamond Ge."]}, "run_times": {"relaxation_and_ground_state": ["The learned potential PET-OMat, first guess at the structure, which DFT may not use (10 atoms): 9 s on 4 vCPUs (AMD EPYC).", "r²SCAN single point, 17 runs: from 7 s (10 atoms, 252 k-points, light settings) to 54 s (10 atoms, 650 k-points, spin-polarised) on 4 vCPUs (AMD EPYC), summing to 7.2 min.", "r²SCAN single point, 6 runs (spin-polarised): from 9 s (20 atoms, 126 k-points, light settings) to 37 s (20 atoms, 160 k-points, light settings) on 16 vCPUs (AMD EPYC), summing to 2.5 min.", "r²SCAN relaxation, 5 runs (10 atoms, 288 k-points, spin-polarised): from 16 s (5 steps) to 25 s (7 steps) on 16 vCPUs (AMD EPYC), summing to 1.7 min.", "r²SCAN single point with band energies (10 atoms, 650 k-points, bands at 294 k-points, spin-polarised): 30 s on 16 vCPUs (AMD EPYC).", "Together these used 1.7 vCPU-hours."]}}